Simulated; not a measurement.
{"formula": "Y5Al3C4", "space_group": "P4/mbm", "property": "surface energy and work function", "of": {"face": "(1 1 0)", "termination": "half a plane of Al, with Al at 0.71 Å beneath it as cut"}, "method": {"name": "r²SCAN on a slab", "program": "dft", "known_error": "In our r²SCAN tests, work functions were 0.2 eV too low on average and up to 0.7 (37 faces of 16 crystals), and five elements' mean surface energies within 21% of measurement; compounds' are untested."}, "notes": ["The surface stress is rough: in our test on one face of a metal, it went from 0.8 to 1.9 N/m with the mesh and the thickness.", "The cut leaves half of one plane on each side, and a face that ends in a whole plane can have very different values.", "The cut breaks 14.8 Y–Al (3.10 Å), 7.4 Y–Y (3.62 Å) and 3.7 Al–C (2.06 Å) bonds per nm², for the two new faces together.", "The slab is bare and stoichiometric. A learned potential (PET-OMat) chose its cut and starting positions, from which r²SCAN relaxed it. A reconstruction may have been missed, and no other thickness was tried."], "structure": {"cell": {"a": 10.904, "c": 3.514}, "sites": [["Y", "2c", 0, 0.5, 0.5], ["Y", "8i", 0.0504, 0.2293, 0], ["Al", "2b", 0, 0, 0.5], ["Al", "4h", 0.2043, 0.7043, 0.5], ["C", "4g", 0.1329, 0.6329, 0], ["C", "4h", 0.3378, 0.8378, 0.5]], "relaxed_in": "r²SCAN", "starting_structure": "a calculated one from the Materials Project", "slab": {"atoms": 48, "thickness_A": 15.4, "surface_cell": {"a": 3.51, "b": 15.42, "gamma": 90.0}}}, "values": {"surface_energy_J_per_m2": 1.37, "work_function_eV": 3.59, "tensile_surface_stress_averaged_over_directions_N_per_m": 1.8, "outer_atoms_move_out_from_slab_middle_A": {"Al": 0.03}}, "ground_state": {"method": "r²SCAN", "program": "dft", "energy_above_hull_meV_per_atom": 10, "magnetic_order": "none"}, "notes_on_the_results": {"notes": ["Another cut of this face gives 1.41 J/m², as the mean of its two sides."]}, "run_times": {"this_property": ["The learned potential PET-OMat, first guess at the structure, which DFT may not use (24 atoms): 11 s on 4 vCPUs (AMD EPYC).", "The learned potential PET-OMat, screening and relaxations of candidate slabs, 4 runs: from 42 s (at most 112 atoms, 1 face) to 3.6 min (at most 112 atoms, 7 faces) on 16 vCPUs, summing to 7.0 min.", "r²SCAN relaxation in a fixed cell, 6 runs (cell with vacuum): from 45 s (24 atoms, 44 k-points, 6 steps) to 5.5 min (72 atoms, 22 k-points, 8 steps) on 16 vCPUs (AMD EPYC), summing to 13 min.", "r²SCAN single point, 9 runs: from 17 s (24 atoms, 480 k-points) to 3.6 min (72 atoms, 48 k-points, cell with vacuum) on 16 vCPUs (AMD EPYC), summing to 11 min.", "Together these used 8.5 vCPU-hours.", "These runs were for 6 cuts of its faces together."]}}